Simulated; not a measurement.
{"formula": "Ga2O3", "crystal": "α-Ga2O3", "space_group": "R-3c", "property": "how much a point defect lowers the lattice thermal conductivity", "of": {"defect": "Ti on Ga's site", "site": "12c (0, 0, 0.1448)", "charge": 1, "unpaired_electrons": 0, "guest's_distance_from_that_site_in_r²SCAN_Å": 0.01, "masses_amu": {"Ti": 47.9, "Ga": 69.7}, "1e20_per_cm3_as_percent_of_the_atoms": 0.097}, "series": ["Defects on Ga's site in α-Ga2O3, at a charge of +1, as scatterers of heat", "Ti on Ga's site in α-Ga2O3, at each charge, as a scatterer of heat", "Ti on Ga's site in different crystals, at a charge of +1, as a scatterer of heat"], "method": {"programs": "VASP 6.6.1 for the forces, phono3py 4.13 for three-phonon scattering and the Boltzmann equation, FourPhonon 1.3 for four-phonon scattering, and our own scripts for the sum over the three lowest branches, isotope scattering (by Tamura's formula), relaxations, force constants and T-matrix", "steps": ["The defect's spin and starting structure were taken from a separate search of ours in VASP, among several structures.", "It was relaxed in r²SCAN in supercells of 80 and 160 sites, and from r²SCAN's structure in HSE06 and in PBEsol in 80, each at that method's own lattice constants, in a uniform background charge. Its distances and stretching constants are given for the large supercell in r²SCAN, and for the small one in the other two.", "In each of those, force constants were calculated for the guest and its first neighbours, and for any far-moved or spin-bearing atoms and their neighbours, by moves of ±0.02 Å, with symmetry used for equivalent atoms. In r²SCAN's small supercell that was done for the nearest 11 atoms, out to about the second neighbours, and every method takes the outer ones' part from there. HSE06 and PBEsol take the change from the small supercell to the large one from r²SCAN. Further out, to about 8 Å, the change in the force constants comes from the defect's strain and the pure crystal's third-order constants.", "Each phonon's rate of scattering is the T-matrix's, which holds to all orders for one defect in an endless crystal (after Mingo and others, 2010). It's averaged over the defect's orientations, multiplied by the concentration, and added to the phonon's other rates. A rate that is given for a frequency is a weighted mean over the phonons within about 12% of it, each scaled to it as the fourth power (or within about 20% and as the square, for the pure crystal's). So near a sharp resonance it can be far from the rate at that very frequency. Mass and bonds interfere, so their separate parts don't add up to the whole. A resonance here is a frequency at which one scattering channel's phase shift rises through an odd multiple of π/2, where that channel scatters as strongly as it can. It may be sharp or very broad, and is counted only if the shift goes on by at least 0.1π before it falls back. The shifts are found with the crystal's spectrum smoothed over about 0.2% of its highest frequency, so a resonance that needs a sharper feature of that spectrum, such as a flat band's edge, isn't counted. In 200 tests on coarser grids of frequencies and wavevectors, 96% gave the same result within 3%. In the others the lowest resonance moved by up to 60%, or was found on only one grid.", "The pure crystal was relaxed in each method, at 0 K and with no thermal expansion. HSE06's was relaxed in r²SCAN with the hybrid's change in the forces and stress added, as found in a supercell of 80 atoms.", "Its harmonic force constants come from moving each atom by ±0.02 Å, in r²SCAN in a supercell of 160 atoms. HSE06's and PBEsol's are those, plus the method's own difference from r²SCAN in 80 atoms. Each supercell has one k-point, away from Γ, and a cutoff of 420 eV. The dipoles' long-range part has VASP's Born charges in PBEsol, and the electronic permittivity in r²SCAN from our DFT code. It's multiplied by 1.05 in HSE06 and 0.90 in PBEsol, as fitted to their distant force constants.", "Its third- and fourth-order constants were fitted to the forces in small, randomly shaken supercells, in r²SCAN and in PBEsol. HSE06 has no fit of its own. It takes r²SCAN's, with the third order multiplied by 0.96, the ratio of the two methods' cubic forces in one shaken supercell.", "The conductivity is the lattice's alone, with three-phonon, four-phonon and natural isotope scattering, and is a mean over directions unless one is named. Relaxation times were summed over a mesh of 2,535 wavevectors, except in the three lowest branches, which our own script summed over 6,000 distinct ones that crowd towards Γ. There the three- and four-phonon rates are interpolated, with the three-phonon ones near Γ calculated on meshes two and four times as fine. For longer waves than were calculated, both are taken to fall as the square of the frequency. What the full solution of the Boltzmann equation adds to the relaxation times' result was taken from a mesh of 441 wavevectors, and the tunnelling between branches was added."], "known_error": "This method missed our pass mark against measurements at 300 K. For 11 impurities that give few free carriers, r²SCAN's added thermal resistivity is typically off by a factor of 1.6, either way, where the mark was 1.5. The worst three are off by 2.5 to 3, and the conductivity itself typically by 22%. Of 21 pairs of their samples that differ clearly, 15 are in the right order. A twelfth impurity gave no result. No oxide is in that check. It's much worse for dopants that give free carriers. For five in Si, 3C-SiC and GaN, the measured added resistivity is typically four times r²SCAN's, and can be far more, probably because the carriers' own scattering is left out. So these values aren't those of a crystal with that many free carriers. The change in the force constants is cut off beyond the nearest atoms, in every method alike. Against r²SCAN's own forces for a frozen sound wave, on ten dopants, that put the bonds' part of the scattering off by about 10% in the middle of the acoustic band, and by a typical factor of 1.5 (2.7 at worst) at the lowest frequencies tested, either way. Against published calculations of 12 defects, r²SCAN's added resistivity is within 40% for nine. For three shallow dopants it's about two to four times smaller than theirs, which we haven't explained."}, "results": {"r²SCAN": {"mean_conductivity_at_300_K_without_free_carriers_W_per_m_K": {"pure": 16.2, "1e17 per cm³": 16.2, "1e18 per cm³": 16.2, "1e19 per cm³": 16.1, "1e20 per cm³": 15.7, "1e21 per cm³": 12.8}, "defects_per_cm3_that_lower_it_by": {"a tenth": 3.7e+20, "half": "over 1e21"}, "with_1e20_defects_per_cm3": {"fall_at_300_K_percent": 3.2, "added_thermal_resistivity_at_300_K_m_K_per_kW": 2.0, "conductivity_at_300_K_with_part_of_the_scattering_W_per_m_K": {"the change of mass alone": 16.1, "the change of the bonds alone": 15.7}, "other_conductivities_W_per_m_K": {"across c, at 300 K": {"pure": 16.4, "with_defects": 15.9}, "along c, at 300 K": {"pure": 15.7, "with_defects": 15.1}, "at 200 K": {"pure": 28.0, "with_defects": 26.4}, "at 400 K": {"pure": 11.6, "with_defects": 11.3}, "at 600 K": {"pure": 7.45, "with_defects": 7.36}, "with boundaries that limit free paths to 20 nm, at 300 K": {"pure": 5.98, "with_defects": 5.78}, "with boundaries that limit free paths to 100 nm, at 300 K": {"pure": 9.24, "with_defects": 8.88}, "with boundaries that limit free paths to 1000 nm, at 300 K": {"pure": 13.1, "with_defects": 12.6}}, "below_which_half_of_the_heat_is_carried_by_relaxation_times_at_300_K": {"frequency_THz": {"pure": 2.6}, "free_path_nm": {"pure": 65}}, "mean_scattering_rates_of_phonons_at_300_K_per_ns": {"1.5 THz": {"by_the_defects": 0.23, "by_their_mass_alone": 0.023, "by_their_bonds_alone": 0.22, "in_the_pure_crystal": 40}, "2 THz": {"by_the_defects": 0.92, "by_their_mass_alone": 0.079, "by_their_bonds_alone": 0.9, "in_the_pure_crystal": 70}, "3 THz": {"by_the_defects": 8.0, "by_their_mass_alone": 0.51, "by_their_bonds_alone": 9.6, "in_the_pure_crystal": 180}, "4 THz": {"by_the_defects": 33, "by_their_mass_alone": 3.0, "by_their_bonds_alone": 39, "in_the_pure_crystal": 370}, "6 THz": {"by_the_defects": 24, "by_their_mass_alone": 10, "by_their_bonds_alone": 24, "in_the_pure_crystal": 420}, "8 THz": {"by_the_defects": 69, "by_their_mass_alone": 15, "by_their_bonds_alone": 64, "in_the_pure_crystal": 850}}}, "lowest_resonance": "none up to 8.6 THz, below which over 90% of the pure crystal's heat is carried", "the_guest's_neighbours": [{"to": "3 O", "distance_Å": 1.89, "stretching_constant_eV_per_Å2": 9.9}, {"to": "3 O", "distance_Å": 2.07, "stretching_constant_eV_per_Å2": 2.3}], "Ga's_neighbours_in_the_pure_crystal": [{"to": "3 O", "distance_Å": 1.93, "stretching_constant_eV_per_Å2": 6.8}, {"to": "3 O", "distance_Å": 2.07, "stretching_constant_eV_per_Å2": 1.5}], "principal_stiffnesses_against_moving_that_atom_alone_eV_per_Å2": {"Ti": [21.6, 25.3, 25.3], "Ga in the pure crystal": [15.2, 19.5, 19.5]}}, "HSE06": {"mean_conductivity_at_300_K_without_free_carriers_W_per_m_K": {"pure": 14.6, "1e17 per cm³": 14.6, "1e18 per cm³": 14.6, "1e19 per cm³": 14.5, "1e20 per cm³": 14.1, "1e21 per cm³": 11.7}, "defects_per_cm3_that_lower_it_by": {"a tenth": 3.9e+20, "half": "over 1e21"}, "with_1e20_defects_per_cm3": {"fall_at_300_K_percent": 3.0, "added_thermal_resistivity_at_300_K_m_K_per_kW": 2.1, "conductivity_at_300_K_with_part_of_the_scattering_W_per_m_K": {"the change of mass alone": 14.5, "the change of the bonds alone": 14.2}, "other_conductivities_W_per_m_K": {"across c, at 300 K": {"pure": 14.7, "with_defects": 14.2}, "along c, at 300 K": {"pure": 14.4, "with_defects": 13.9}, "at 200 K": {"pure": 24.8, "with_defects": 23.5}, "at 400 K": {"pure": 10.4, "with_defects": 10.2}, "at 600 K": {"pure": 6.83, "with_defects": 6.75}, "with boundaries that limit free paths to 20 nm, at 300 K": {"pure": 5.68, "with_defects": 5.51}, "with boundaries that limit free paths to 100 nm, at 300 K": {"pure": 8.57, "with_defects": 8.26}, "with boundaries that limit free paths to 1000 nm, at 300 K": {"pure": 11.9, "with_defects": 11.5}}, "below_which_half_of_the_heat_is_carried_by_relaxation_times_at_300_K": {"frequency_THz": {"pure": 2.6}, "free_path_nm": {"pure": 58}}, "mean_scattering_rates_of_phonons_at_300_K_per_ns": {"1.5 THz": {"by_the_defects": 0.26, "by_their_mass_alone": 0.024, "by_their_bonds_alone": 0.25, "in_the_pure_crystal": 47}, "2 THz": {"by_the_defects": 1.1, "by_their_mass_alone": 0.083, "by_their_bonds_alone": 1.1, "in_the_pure_crystal": 82}, "3 THz": {"by_the_defects": 9.8, "by_their_mass_alone": 0.55, "by_their_bonds_alone": 12, "in_the_pure_crystal": 220}, "4 THz": {"by_the_defects": 32, "by_their_mass_alone": 3.2, "by_their_bonds_alone": 37, "in_the_pure_crystal": 420}, "6 THz": {"by_the_defects": 28, "by_their_mass_alone": 10, "by_their_bonds_alone": 26, "in_the_pure_crystal": 470}, "8 THz": {"by_the_defects": 72, "by_their_mass_alone": 15, "by_their_bonds_alone": 66, "in_the_pure_crystal": 980}}}, "lowest_resonance": "none up to 8.7 THz, below which over 90% of the pure crystal's heat is carried", "the_guest's_neighbours": [{"to": "3 O", "distance_Å": 1.87, "stretching_constant_eV_per_Å2": 9.4}, {"to": "3 O", "distance_Å": 2.07, "stretching_constant_eV_per_Å2": 1.8}], "Ga's_neighbours_in_the_pure_crystal": [{"to": "3 O", "distance_Å": 1.92, "stretching_constant_eV_per_Å2": 6.3}, {"to": "3 O", "distance_Å": 2.08, "stretching_constant_eV_per_Å2": 1.1}], "principal_stiffnesses_against_moving_that_atom_alone_eV_per_Å2": {"Ti": [22.0, 25.5, 25.5], "Ga in the pure crystal": [14.7, 19.1, 19.1]}}, "PBEsol": {"mean_conductivity_at_300_K_without_free_carriers_W_per_m_K": {"pure": 15.1, "1e17 per cm³": 15.1, "1e18 per cm³": 15.1, "1e19 per cm³": 15.0, "1e20 per cm³": 14.6, "1e21 per cm³": 11.9}, "defects_per_cm3_that_lower_it_by": {"a tenth": 3.5e+20, "half": "over 1e21"}, "with_1e20_defects_per_cm3": {"fall_at_300_K_percent": 3.4, "added_thermal_resistivity_at_300_K_m_K_per_kW": 2.3, "conductivity_at_300_K_with_part_of_the_scattering_W_per_m_K": {"the change of mass alone": 15.0, "the change of the bonds alone": 14.6}, "other_conductivities_W_per_m_K": {"across c, at 300 K": {"pure": 15.4, "with_defects": 14.9}, "along c, at 300 K": {"pure": 14.4, "with_defects": 13.9}, "at 200 K": {"pure": 26.0, "with_defects": 24.5}, "at 400 K": {"pure": 10.8, "with_defects": 10.5}, "at 600 K": {"pure": 6.99, "with_defects": 6.9}, "with boundaries that limit free paths to 20 nm, at 300 K": {"pure": 5.72, "with_defects": 5.52}, "with boundaries that limit free paths to 100 nm, at 300 K": {"pure": 8.75, "with_defects": 8.4}, "with boundaries that limit free paths to 1000 nm, at 300 K": {"pure": 12.3, "with_defects": 11.8}}, "below_which_half_of_the_heat_is_carried_by_relaxation_times_at_300_K": {"frequency_THz": {"pure": 2.5}, "free_path_nm": {"pure": 62}}, "mean_scattering_rates_of_phonons_at_300_K_per_ns": {"1.5 THz": {"by_the_defects": 0.29, "by_their_mass_alone": 0.027, "by_their_bonds_alone": 0.27, "in_the_pure_crystal": 43}, "2 THz": {"by_the_defects": 1.1, "by_their_mass_alone": 0.092, "by_their_bonds_alone": 1.2, "in_the_pure_crystal": 75}, "3 THz": {"by_the_defects": 12, "by_their_mass_alone": 0.62, "by_their_bonds_alone": 16, "in_the_pure_crystal": 200}, "4 THz": {"by_the_defects": 34, "by_their_mass_alone": 4.0, "by_their_bonds_alone": 39, "in_the_pure_crystal": 380}, "6 THz": {"by_the_defects": 32, "by_their_mass_alone": 11, "by_their_bonds_alone": 31, "in_the_pure_crystal": 420}, "8 THz": {"by_the_defects": 87, "by_their_mass_alone": 15, "by_their_bonds_alone": 81, "in_the_pure_crystal": 940}}}, "lowest_resonance": "none up to 8.4 THz, below which over 90% of the pure crystal's heat is carried", "the_guest's_neighbours": [{"to": "3 O", "distance_Å": 1.88, "stretching_constant_eV_per_Å2": 9.5}, {"to": "3 O", "distance_Å": 2.08, "stretching_constant_eV_per_Å2": 2.0}], "Ga's_neighbours_in_the_pure_crystal": [{"to": "3 O", "distance_Å": 1.93, "stretching_constant_eV_per_Å2": 6.1}, {"to": "3 O", "distance_Å": 2.08, "stretching_constant_eV_per_Å2": 1.3}], "principal_stiffnesses_against_moving_that_atom_alone_eV_per_Å2": {"Ti": [20.0, 23.8, 23.8], "Ga in the pure crystal": [13.8, 18.0, 18.0]}}}, "agreement": "At 300 K, 1e20 of these defects per cm³ lower the mean conductivity by 3.2% in r²SCAN, 3% in HSE06 and 3.4% in PBEsol. So the methods agree closely on the added resistivity, whose largest value is 1.13 times the smallest. Beside that of the Ga that it replaces, the guest's mean stiffness is 33% higher in r²SCAN, 38% higher in HSE06 and 36% higher in PBEsol. In every method the change of the bonds alone scatters more than that of mass. None of them has a resonance in the range that was searched.", "structure": {"host": {"cell_in_Å": {"r²SCAN": {"a": 4.996, "c": 13.465}, "HSE06": {"a": 4.986, "c": 13.454}, "PBEsol": {"a": 5.004, "c": 13.452}}, "sites_in_r²SCAN": [["Ga", "12c", 0.0, 0.0, 0.1448], ["O", "18e", 0.3033, 0.0, 0.25]], "starting_structure": "a measured one from the Crystallography Open Database"}, "the_guest's_place_in_r²SCAN_as_fractions_of_the_cell": [0.0, 0.0, 0.145], "nearby_atoms_in_r²SCAN_in_Å_from_the_guest_with_x_along_a_and_y_in_the_plane_of_a_and_b": [["Ti", 0.0, 0.0, 0.0], ["O", 0.93, 1.42, -0.83], ["O", -1.69, 0.09, -0.83], ["O", 0.76, -1.51, -0.83], ["O", 1.51, 0.01, 1.41], ["O", -0.77, 1.3, 1.41], ["O", -0.75, -1.32, 1.41], ["Ga", 0.0, 0.0, 2.88], ["Ga", -2.53, 1.47, 0.6], ["Ga", -0.01, -2.92, 0.6], ["Ga", 2.54, 1.45, 0.6]]}, "notes": {"on all the methods": ["These values are for this defect alone, spread at random, with no clusters or precipitates. The higher concentrations may be far more than the crystal can dissolve.", "A charged defect comes with free carriers or with other defects that balance its charge, and their own scattering is left out, as is any heat that carriers conduct. For a shallow dopant, the free carriers can scatter more than the dopant does.", "The charge's pull on the ions is included only within the supercell. In 16 tests in r²SCAN, carrying it on to 11 Å by Coulomb's law typically raised the added resistivity by about 10% (from −4 to +21%), so it's probably a little low here, unless other charges screen that pull. The rates at the lowest frequencies typically rose by half, and at most nearly threefold, while some others fell. In 56 more tests it moved the lowest resonance by over 10% in about a tenth, and at most by a factor of two.", "Spin–orbit coupling is left out.", "In r²SCAN, the added resistivity at 1e20 per cm³ changes by 1.1% without the finest mesh of wavevectors, by relaxation times, and by 13% if the second neighbours' own force constants come from the strain alone.", "One of the pure crystal's shear moduli can be found from its long waves in two ways, which elasticity requires to agree. As speeds of sound, they differ by 13% in r²SCAN, probably from errors in the supercell's most distant force constants. ", "The pure crystal's own force constants and scattering rates were calculated once beforehand, in 842 core-hours, which the runs below leave out.", "VASP prints its BRMIX warning once in a charged cell's first, rough run, since that starts from neutral atoms' density. That one is harmless."]}, "run_times": ["r²SCAN relaxation in VASP (80 atoms): 647 s on 16 vCPUs (AMD EPYC).", "r²SCAN force constants in VASP, 2 runs (80 atoms): 861 to 3,567 s each on 16 vCPUs (AMD EPYC).", "the change in the force constants, and the supercell's stability, 4 runs: 1 to 2 s each on 4 vCPUs (AMD EPYC).", "r²SCAN relaxation in VASP (160 atoms): 1,260 s on 32 vCPUs (AMD EPYC).", "r²SCAN force constants in VASP, 3 runs (160 atoms): 2,705 to 3,364 s each on 32 vCPUs (AMD EPYC, Intel Xeon).", "the T-matrix, and the Boltzmann equation in phono3py, 3 runs: 176 to 195 s each on 16 vCPUs (Intel Xeon).", "the scattering's phase shifts, for any resonances, 3 runs: 67 to 84 s each on 16 vCPUs (Intel Xeon).", "HSE06 relaxation in VASP (80 atoms): 875 s on 32 vCPUs (AMD EPYC).", "HSE06 force constants in VASP, 3 runs (80 atoms): 1,866 to 2,375 s each on 32 vCPUs (AMD EPYC).", "PBEsol relaxation in VASP (80 atoms): 347 s on 16 vCPUs (AMD EPYC).", "PBEsol force constants in VASP (80 atoms): 1,284 s on 16 vCPUs (AMD EPYC)."]}